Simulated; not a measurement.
{"formula": "Co3GeSi2", "space_group": "P6/mmm", "property": "Bader charges", "method": {"name": "r²SCAN, with Bader's analysis of the density", "program": "our DFT code", "known_error": "In our tests on over 100 crystals, our DFT code's and VASP's mean charges of an element differed by 0.01 e in the median, and by about 0.3 e at most, in perchlorates, where our DFT code's match a calculation with all the electrons."}, "notes": ["A Bader charge is not an oxidation state: in a salt it's usually smaller, and in an alloy it also counts how the atoms share the space.", "Our own script averages the atoms' charges, and gives any maximum of the density on a bond between two like atoms of a non-metal or metalloid to those atoms.", "Electrons between the atoms, as in an electride, count as an atom's unless the density has a maximum there.", "The remaining notes are on the crystal's structure and ground state.", "r²SCAN puts the magnetic metals Cr, Fe and Co too low in energy beside many of their compounds, so one that has been made can seem unstable, most of all where that element is among its competing phases."], "values": {"mean_charges_e": {"Co": -0.39, "Ge": 0.3, "Si": 0.44}, "mean_basin_volumes_Å3": {"Co": 11.3, "Ge": 16.3, "Si": 12.6}}, "structure": {"cell": {"a": 4.863, "c": 3.689}, "sites": [["Co", "3f", 0.5, 0, 0], ["Ge", "1a", 0, 0, 0], ["Si", "2d", "1/3", "2/3", 0.5]], "relaxed_in": "r²SCAN", "starting_structure": "a calculated one from the Alexandria database"}, "ground_state": {"method": "r²SCAN", "program": "our DFT code", "energy_above_hull_meV_per_atom": 99, "magnetic_order": "none"}, "run_times": {"this_property": ["Our DFT code, r²SCAN single point with Bader charges (6 atoms, 1,400 k-points): 18 s on 4 vCPUs (AMD EPYC)."]}}